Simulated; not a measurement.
{"kind": "a ferroelectric domain wall's energy and its barrier to moving", "material": "HfO₂", "phase": "the polar orthorhombic phase (Pca2₁), with its long axis a, its polar and spacer layers of oxygen stacked along b, and its polar axis c. Its non-polar parent is taken as the cubic fluorite", "condition": "a bulk crystal strained across its polar axis, by 0% along a and +1.5% along b, with c relaxed, as in a film", "wall": "180° wall on (010), with the tetragonal pattern reversed and the polar layers shifted by half a cell", "domains": "B is A under the operation (−a,−b,−c) about a cation's site of the cubic fluorite. The tetragonal pattern is the oxygen columns' alternating shift along a.", "route": "As the wall moves, each oxygen stays within its own tetrahedron of cations.", "method": "Plane-wave PAW DFT at 0 K, with no applied field and no zero-point energy, in our DFT code, whose builds are named with the runs below. The main method is r²SCAN+rVV10, on whose forces the structures were relaxed. The periodic cell has 132 sites and two walls, and is 56 Å long. Its first two vectors are the single domain's, and its third was free, under that domain's own stress, so that the energies are enthalpies. The two domains were joined at a plane and relaxed. After a first, narrower search, the learned potential PET-MAD relaxed 180 shaken or shifted copies of one wall, in 2 rounds that each began from the lowest form so far. DFT relaxed 5 forms, that of the first search included, each with the second wall made an image of the first, and the wall's energy is half of the cell's excess. A form was barred if it changed the middle of a domain, moved the wall, left over 11.5 Å with no polar row, had a monoclinic layer or reversed the polarisation more than once. The step is a climbing elastic band of 21 images, on which one wall moves by 5.09 Å to its next like place, everywhere at once. PET-MAD relaxed 12 starting paths, and DFT 2 of them, with steps that the potential proposed. For those starts and steps, a rough term for long-range electric fields was added to the potential. r²SCAN and PBEsol each relaxed the main method's form again, on its own relaxed crystal's lattice, and its band too if that form lasted. The values in LDA and HSE06 are single points on the main method's structures, stretched to each one's own lattice, which tend to agree better than separate relaxations would. Our DFT code's energies are on a 4×4×1 k-mesh through Γ, where the relaxations had it shifted, at a cutoff of 540 eV (510 in HSE06). Its search for lower electronic states was on for each of those points, which were closed shells, without spin. A real wall moves far more easily, by small nuclei and with the help of heat.", "numerical_checks": "In a few early wurtzites and PbTiO₃, VASP's wall energies and barriers on the same structures lay within 3% of these. In 19 walls a search three times as wide changed no energy by over 0.1%, and lowered no barrier by over 3.4 mJ/m² (7%). In short cells of 17 wurtzites and PbTiO₃ the RPA's wall energies lay 3 to 14% over r²SCAN's, and its barriers within 9%. In AgI, CuI and CuBr its energies were 25 to 290% higher, and its barriers up to 41%. In nine fluorites its energies lay within 3%, but for the Pbca wall's, which were about 10 mJ/m² (35 to 71%) lower, and its barriers were up to 54% higher. In longer cells GaN's values moved by under 1%, and the energy and barrier of PbTiO₃'s 90° wall by 1.5 and 11%.", "series": ["The 180° wall on (010), with the tetragonal pattern reversed and the polar layers shifted by half a cell, moving so that each oxygen stays within its own tetrahedron of cations, in bulk HfO₂ that is strained across its polar axis, changing the strain along b"], "lab_check": "No measured wall energy, barrier or binding energy was found for HfO₂ or ZrO₂, so these values are unchecked. Of the first twelve 180° walls calculated in Hf₀.₅Zr₀.₅O₂, the main method's lowest is the one that is locally Pbca, which is the one that has been imaged (PMC8814215). That is a weak test, since earlier calculations agree. A preprint's line scans find more La at two of HfO₂'s walls than in the domains (arXiv:2603.15041), and our mark, set beforehand, was that La paired with a vacancy binds by over 0.05 eV at more than half of the walls. It does so at four of the six that were calculated, one of them by only 0.07 eV, and the other two give no binding, since the vacancy hops. That too is weak, as it tests only a sign, and our rule for telling a hop was settled after those runs.", "doubts": ["A step of this wall has several routes, often within about a tenth of each other, which the methods rank differently. All follow the main method's here, so another's own barrier can be lower, the LDA's perhaps by a third."], "barrier_to_one_step_mJ_per_m2": {"r²SCAN+rVV10": 351.8, "r²SCAN": 330.9, "PBEsol": 340.6, "LDA": 391.8, "HSE06": 323.2}, "frame": "The wall lies in the xy plane, with the domain A above it and B below, and a step moves it upwards, so that B grows. From the non-polar parent, A's cations are shifted against its anions towards +x, and B's towards −x, and at a 90° wall both towards +z as well. A row is a line of atoms along x.", "in_r²SCAN+rVV10": {"single_domain": {"lattice_Å": {"a": 5.231, "b": 5.093, "c": 5.019}, "tensile_stress_GPa": {"a": 1.7, "b": 5.7, "c": 0.0}, "change_of_polarisation_as_the_wall_passes_by_Berry_phases_µC_per_cm2": 103.8}, "expansion_across_the_wall_pm": 4, "offset_of_A's_cation_lattice_from_B's_along_x_and_y_pm": [-17, 0], "form": "The wall has split in two. The polarisation reverses across one spacer layer, as in the antipolar phase (Pbca), and the extra layer lies within one domain, between polar layers of the same sign.", "rows_across_the_wall": {"columns": "element, height above the wall (Å), shift along x (Å) from the middle of its four cations in the cubic parent", "rows": ["O -8.7 0.562", "O -8.7 0.563", "O -6.2 0.003", "O -6.2 0.002", "O -3.6 0.586", "O -3.6 0.595", "O -1.1 0.014", "O -1.1 -0.017", "O 1.5 -0.570", "O 1.5 -0.536", "O 4.0 -0.001", "O 4.0 -0.061", "O 6.6 -0.233", "O 6.6 -0.032"]}, "bonds_and_charges": {"about": "An ion's neighbours are the counter-ions within 1.27 times the mean of its three shortest bonds.", "in_a_domain": {"Hf": {"ions_by_number_of_neighbours": {"7": 4}, "shortest_mean_longest_bond_Å": [2.041, 2.15, 2.24], "least_and_most_Bader_charge": [2.74, 2.74]}, "O": {"least_and_most_Bader_charge": [-1.37, -1.36]}}, "within_2.9_Å_of_the_wall": {"Hf": {"ions_by_number_of_neighbours": {"7": 6}, "shortest_mean_longest_bond_Å": [2.03, 2.151, 2.303], "least_and_most_Bader_charge": [2.73, 2.74]}, "O": {"least_and_most_Bader_charge": [-1.38, -1.36]}}, "the_same_at_the_top_of_the_step": {"O": {"least_and_most_Bader_charge": [-1.39, -1.35]}, "Hf": {"ions_by_number_of_neighbours": {"6": 1, "7": 3}, "shortest_mean_longest_bond_Å": [2.019, 2.152, 2.581], "least_and_most_Bader_charge": [2.72, 2.75]}}}, "step": {"wall's_area_in_the_cell_Å2": 26.3, "images'_energies_meV": [0, 78, 163, 227, 157, 297, 422, 506, 577, 565, 552, 521, 524, 525, 524, 503, 567, 440, 342, 199, 168, 73, -1], "share_of_the_step's_dipole_by_formal_charges": [0.0, -0.03, -0.08, 0.05, 0.16, 0.13, 0.2, 0.22, 0.28, 0.3, 0.41, 0.39, 0.44, 0.49, 0.55, 0.64, 0.77, 0.86, 0.92, 0.91, 0.93, 0.98, 1.0], "furthest_move": "O, by 1.72 Å", "order": "The cell's 2 moving rows go partly out of step."}}, "in_r²SCAN": {"lattice_Å": {"a": 5.246, "b": 5.105, "c": 5.034}, "tensile_stress_GPa": {"a": 1.6, "b": 5.6, "c": 0.0}, "change_of_polarisation_as_the_wall_passes_by_Berry_phases_µC_per_cm2": 99.7}, "in_PBEsol": {"lattice_Å": {"a": 5.228, "b": 5.093, "c": 5.017}, "tensile_stress_GPa": {"a": 1.6, "b": 5.4, "c": 0.0}, "change_of_polarisation_as_the_wall_passes_by_Berry_phases_µC_per_cm2": 104.4}, "band_edges": {"about": "On the k-mesh, with the potentials lined up in the middles of the domains.", "r²SCAN+rVV10": {"gap_of_a_single_domain_eV": 4.964, "gap_of_the_cell_with_walls_eV": 4.519, "shifts_of_its_valence_and_conduction_edges_eV": [0.24, -0.2]}, "HSE06": {"gap_of_a_single_domain_eV": 6.095, "gap_of_the_cell_with_walls_eV": 5.633, "shifts_of_its_valence_and_conduction_edges_eV": [0.25, -0.21]}}, "structure_in_r²SCAN+rVV10": {"about": "The atoms within 5.5 Å of the plane where the domains were joined, in Å.", "cell": [[5.019, 0.0, 0.0], [0.0, 5.231, 0.0], [-0.002, 0.0, 56.095]], "atoms": ["Hf 0.079 -0.167 -5.251", "Hf 2.588 2.787 -5.251", "O 1.909 1.944 -3.511", "O 4.418 0.676 -3.511", "O 1.918 4.558 -4.273", "O 4.427 3.294 -4.273", "Hf 0.057 2.444 -2.533", "Hf 2.566 0.176 -2.533", "O 1.308 1.260 -1.143", "O 3.818 1.360 -1.143", "O 1.278 3.983 -1.565", "O 3.787 3.868 -1.565", "Hf 0.023 -0.164 -0.175", "Hf 2.533 2.785 -0.175", "O 0.675 0.698 1.544", "O 3.185 1.922 1.544", "O 0.710 3.318 0.829", "O 3.219 4.533 0.829", "Hf -0.042 2.483 2.533", "Hf 2.468 0.138 2.533", "O 1.251 1.502 3.871", "O 3.760 1.118 3.870", "O 1.191 4.095 3.620", "O 3.700 3.757 3.620", "Hf 0.036 -0.047 4.998", "Hf 2.545 2.667 4.998"]}, "run_times": ["r²SCAN+rVV10 relaxation of the unit cell in our DFT code, with starts or steps proposed by the learned potential PET-MAD, and its Berry phases, 2 runs (12 atoms): 73 to 248 s each on 8 vCPUs (AMD EPYC, Intel Xeon).", "r²SCAN+rVV10 relaxations and elastic bands of a clean wall in our DFT code, with starts or steps proposed by the learned potential PET-MAD and a rough term for long-range fields (132 atoms): 18,343 s on 16 vCPUs (Intel Xeon).", "search for a wall's forms by the learned potential PET-MAD, with a rough term for long-range fields, 2 runs (132 atoms): 616 to 780 s each on 16 vCPUs (AMD EPYC, Intel Xeon).", "r²SCAN+rVV10 relaxation of a clean wall in our DFT code, with starts or steps proposed by the learned potential PET-MAD, 6 runs (132 atoms): 140 to 1,337 s each on 16 vCPUs (AMD EPYC, Intel Xeon).", "search for a wall's paths by the learned potential PET-MAD, with a rough term for long-range fields (132 atoms): 1,850 s on 16 vCPUs (AMD EPYC).", "r²SCAN+rVV10 elastic band of a clean wall in our DFT code, with starts or steps proposed by the learned potential PET-MAD and a rough term for long-range fields, 7 runs (132 atoms): 2,259 to 14,412 s each on 16 vCPUs (AMD EPYC, AMD EPYC 9755, Intel Xeon 6975P-C).", "r²SCAN+rVV10 single points in our DFT code, with a search for lower electronic states (132 atoms): 1,740 s on 16 vCPUs (Intel Xeon 6975P-C).", "LDA relaxation of the unit cell in our DFT code, with starts or steps proposed by the learned potential PET-MAD, and its Berry phases, 2 runs (12 atoms): 55 to 359 s each on 8 vCPUs (AMD EPYC, Intel Xeon).", "LDA single points in our DFT code, with a search for lower electronic states (132 atoms): 399 s on 16 vCPUs (AMD EPYC 9755).", "HSE06 relaxation of the unit cell in our DFT code, with starts or steps proposed by the learned potential PET-MAD, 2 runs (12 atoms): 63 to 114 s each on 8 vCPUs (AMD EPYC, Intel Xeon).", "HSE06 single points in our DFT code, with a search for lower electronic states (132 atoms): 169 s on one H100.", "r²SCAN relaxation of the unit cell in our DFT code, with starts or steps proposed by the learned potential PET-MAD, and its Berry phases, 2 runs (12 atoms): 61 to 63 s each on 8 vCPUs (AMD EPYC).", "r²SCAN relaxations and elastic bands of a clean wall in our DFT code, with starts or steps proposed by the learned potential PET-MAD and a rough term for long-range fields (132 atoms): 21,226 s on 16 vCPUs (Intel Xeon).", "r²SCAN relaxation of a clean wall in our DFT code, with starts or steps proposed by the learned potential PET-MAD, 2 runs (132 atoms): 402 to 474 s each on 16 vCPUs (AMD EPYC, AMD EPYC 9755).", "r²SCAN elastic band of a clean wall in our DFT code, with starts or steps proposed by the learned potential PET-MAD and a rough term for long-range fields (132 atoms): 9,256 s on 16 vCPUs (AMD EPYC 9755).", "r²SCAN single points in our DFT code, with a search for lower electronic states (132 atoms): 1,700 s on 16 vCPUs (AMD EPYC 9755).", "PBEsol relaxation of the unit cell in our DFT code, with starts or steps proposed by the learned potential PET-MAD, and its Berry phases, 2 runs (12 atoms): 63 to 92 s each on 8 vCPUs (AMD EPYC).", "PBEsol relaxations and elastic bands of a clean wall in our DFT code, with starts or steps proposed by the learned potential PET-MAD and a rough term for long-range fields (132 atoms): 5,554 s on 16 vCPUs (AMD EPYC).", "PBEsol relaxation of a clean wall in our DFT code, with starts or steps proposed by the learned potential PET-MAD, 2 runs (132 atoms): 357 to 436 s each on 16 vCPUs (AMD EPYC, AMD EPYC 9755).", "PBEsol elastic band of a clean wall in our DFT code, with starts or steps proposed by the learned potential PET-MAD and a rough term for long-range fields (132 atoms): 8,645 s on 16 vCPUs (AMD EPYC 9755).", "PBEsol single points in our DFT code, with a search for lower electronic states (132 atoms): 533 s on 16 vCPUs (AMD EPYC 9755)."]}